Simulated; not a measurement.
{"property": "core-level binding energies and their shifts (XPS)", "surface": "bare GaAs(110)", "species": "O3 (ozone), adsorbed whole. 1 of its O is bonded to 2 Ga of the surface; 1 of its O is bonded to 1 As of the surface. Within the slab 1 As–Ga bond opened.", "structure_from": "r²SCAN+rVV10 in our DFT code relaxed it, after a search with a learned potential. It's the lowest structure found in which the adsorbate stays whole, but the search also met a lower product of a reaction. In that functional it lies at -2.38 eV from the clean slab and the free adsorbate.", "series": ["Core levels after adsorption of oxidants on bare GaAs(110), changing the oxidant", "Core levels after adsorption of O3 on the bare (110) faces of zinc-blende semiconductors, changing the compound"], "slab": "The slab was cut from the bulk crystal, with 5 atomic layers and a bare, relaxed back. The lowest 2 are held. Here its cell has 30 Ga, 30 As and 3 O in all, on 1.35 nm², which makes 0.74 of the added species per nm².", "definition": "A binding energy is the energy that takes one electron out of that atom's core shell, with the other electrons relaxed and the nuclei held, as in the main line of an X-ray photoelectron spectrum (XPS). It counts from the clean face's vacuum level, with the substrate's own lines held where they are on the clean face, as spectra are aligned in practice. A measured spectrum counts from the sample's Fermi level, and so lies several eV lower, so it's the distances between the lines here, the substrate's included, that compare with one. A shift is this line less the other, so that a positive one is a higher binding energy. Its initial-state part is the change in the depth of the shell's Kohn–Sham level without a hole, and its final-state part is the rest, which is negative where the hole is better screened. Satellites, multiplets and vibrations are left out.", "method": "Plane-wave PAW DFT in VASP 6.6.1, in r²SCAN, HSE06 and PBEsol, all on that one structure, with a cutoff of 450 eV, real-space projectors, Gaussian smearing of 0.05 eV, a shifted 2×2 mesh, and the Coulomb kernel cut off across the vacuum. The PAW files are Ga_d, As_GW and O. Each energy is the difference of two self-consistent total energies, with and without the hole (ΔSCF). The hole is spherical and has no spin, and the rest of the core is frozen. The runs have no spin. The electron leaves the slab. Our own classical correction turns the thin slab, with a hole in every cell, into a thick solid with one hole. It treats the hole as a charge in a layered dielectric (after Komsa and Pasquarello, Phys. Rev. Lett. 110, 095505, 2013), whose permittivity is the slab's own answer to a field in r²SCAN. With a hole the bands' fillings are held, with few or no empty bands, so VASP's warnings of too few bands and of their order are expected. The energy is minimised until a step gains under 3 meV, or for at most 16 steps (twice, if those still gain over 30), in PBEsol from the ground state's orbitals, and then in each other functional from the last one's. That aims at the state which grows out of the ground state, though where the hole pulls an empty level down, electrons can drift into it. HSE06 took one point of that mesh, plus r²SCAN's change from there to the whole mesh. Charges are Bader's, from critic2, and count the hole's own. They're only a rough guide to a shift, since a hole makes its atom's basin swell, and the border between two atoms of one element moves easily. So a species' gain of Bader electrons overstates what the hole draws from the slab, most of all where its atom is bonded to the surface. A bond here is a distance within about 0.4 Å of the sum of two covalent radii.", "scale": "The calculation gives only differences, so each functional is made to match one measured line of each element, which no shift depends on: O 1s at 539.9 eV in H2O gas (as given by Ozaki et al., 2016); Ga 2p3/2 at 1116.4 eV from the Fermi level in gallium (as given by the X-Ray Data Booklet), with HSE06 made to match r²SCAN on GaMe3 gas instead; As 3d5/2 at 41.7 eV from the Fermi level in arsenic (as given by the X-Ray Data Booklet), with HSE06 made to match r²SCAN on AsH3 gas instead. ", "known_errors": "Our lab check was on bare and ended faces of Si, Ge, diamond and SiC, small organic molecules on Si and Ge, and bare III–V faces. r²SCAN missed 31 measured shifts between two lines of one element in one sample by 0.12 eV on average, or 25% of their mean size (HSE06 by 0.12 eV and PBEsol by 0.14 eV), and by 0.6 at most, and had the right sign in 24 of the 25 of 0.2 eV or more. It missed 6 distances between lines of unlike elements by 0.17 eV on average, or 0.06% (HSE06 by 0.16 eV and PBEsol by 0.24 eV), and by 0.3 at most. In a change of those from one species or surface to another it missed by 0.23 eV, or 25% of the changes' mean size. That met our own marks. It had no case like this one, with such a species on this sort of substrate, so these values' errors may be larger. The scale of Ga and As is set in a metallic crystal, and carries over to other materials less well. On such scales r²SCAN's binding energies of gases were off from measurements by -0.1 to +0.1 eV for Sn, -1.2 to -0.3 eV for Ti, -1.1 to -0.3 eV for Cr, +0.3 to +0.4 eV for Fe and +0.2 to +0.9 eV for Co (at most 0.3%), and no other element was tested. A distance between such a line and another element's has that error too, and shifts between like compounds should be surer. On the molecules by which we chose the PAW files, r²SCAN's shifts differed on average from those of all-electron PySCF, whose whole core relaxes, by 0.03 eV for O (2%; 8 molecules; 0.05 eV in the final-state part alone), 0.04 eV for Ga (2%; 4 molecules; 0.29 eV in the final-state part alone) and 0.07 eV for As (3%; 3 molecules; 0.03 eV in the final-state part alone). In tests on a few insulators and semiconductors, a line moved by 0.03 eV on average and 0.16 at most with the holes twice as far apart, at the same coverage (21 holes, in PBEsol); by 0.03 eV on average and 0.10 at most with a thicker slab (9 holes, in PBEsol); by 0.01 eV on average and 0.08 at most with a finer k-mesh (15 holes, in PBEsol); by 0.03 eV on average and 0.13 at most with a cutoff of 600 eV and exact projectors (9 holes, in r²SCAN). Between our thin slabs of one compound, the distance of the substrate's own lines from each other varies by up to about 0.4 eV (0.7 in SrTiO₃). No shift of a surface species from a free molecule was checked against measurements, and such a one also has the error of the face's vacuum level. The lines are for this coverage, and include the field of the species in the other cells. In three PBEsol tests outside metals, a quarter of the coverage moved a line by 0.14 to 0.37 eV, or 14 to 27% of the species' change to the vacuum level. A line also depends on its structure: bonds 0.02 Å shorter moved one molecule's Hf 4f by 0.22 eV.", "substrate": {"about": "Its own lines are of a hole on one atom near the clean slab's middle, which is only 4 Å under its outermost atoms, moved by their initial-state shifts to the mean of that element's atoms there.", "binding_energy_eV": {"Ga 2p3/2": {"r²SCAN": 1121.82, "HSE06": 1121.84, "PBEsol": 1121.66}, "As 3d5/2": {"r²SCAN": 45.7, "HSE06": 45.74, "PBEsol": 45.76}}, "electronic_permittivity_in_the_slab's_middle_in_r²SCAN": 11.5, "change_of_the_vacuum_level_from_the_clean_face's_in_r²SCAN_eV": 0.17}, "lines": [{"line": "O 1s", "atom": "O1", "which_is": "O in O3, bonded to O, and to 2 Ga of the surface", "atoms_like_it_with_itself": 1, "bond_lengths_ang": {"O": [1.5], "surface Ga": [1.93, 2.08]}, "height_over_the_clean_face's_outermost_heavy_atom_ang": -1.0, "doubt": "Its energy was slow to settle, probably as electrons drifted into a level that the hole pulls down. So every functional's value may include some or all of that transfer, and a measured line may be split, or lie higher. ", "binding_energy_eV": {"r²SCAN": 536.65, "HSE06": 536.83, "PBEsol": 536.65}, "shifts": [{"from": "free O3's O bonded to O", "eV": {"r²SCAN": -5.1, "HSE06": -4.93, "PBEsol": -5.13}, "initial-state_part_in_r²SCAN_eV": -0.95, "final-state_part_in_r²SCAN_eV": -4.15}], "in_r²SCAN": {"bader_charge_without_and_with_the_hole_e": [-0.73, -0.53], "species'_gain_of_bader_electrons_with_the_hole": 0.62, "correction_for_the_hole's_images_already_included_eV": 2.07}}, {"line": "O 1s", "atom": "O2", "which_is": "O in O3, bonded to O, and to As of the surface", "atoms_like_it_with_itself": 1, "bond_lengths_ang": {"O": [1.41], "surface As": [1.9]}, "height_over_the_clean_face's_outermost_heavy_atom_ang": 1.2, "doubt": "Its energy was slow to settle, probably as electrons drifted into a level that the hole pulls down. So every functional's value may include some or all of that transfer, and a measured line may be split, or lie higher. ", "binding_energy_eV": {"r²SCAN": 537.08, "HSE06": 537.14, "PBEsol": 537.09}, "shifts": [{"from": "free O3's O bonded to O", "eV": {"r²SCAN": -4.67, "HSE06": -4.62, "PBEsol": -4.69}, "initial-state_part_in_r²SCAN_eV": -1.09, "final-state_part_in_r²SCAN_eV": -3.58}], "in_r²SCAN": {"bader_charge_without_and_with_the_hole_e": [-0.51, -0.32], "species'_gain_of_bader_electrons_with_the_hole": 0.58, "correction_for_the_hole's_images_already_included_eV": 2.15}}, {"line": "O 1s", "atom": "O3", "which_is": "O in O3, bonded to 2 O", "atoms_like_it_with_itself": 1, "bond_lengths_ang": {"O": [1.41, 1.5]}, "height_over_the_clean_face's_outermost_heavy_atom_ang": 0.2, "rerun": "So r²SCAN and HSE06 were run again from r²SCAN's own ground state, which stops sooner, with less of that transfer, and those are the values here. Where a transfer is real, the first value may be the better one. PBEsol's correction for the images takes the new dipole too. At first r²SCAN gave 538.20 eV.", "doubt": "Its energy was slow to settle, probably as electrons drifted into a level that the hole pulls down. So every functional's value may include some or all of that transfer, and a measured line may be split, or lie higher. ", "binding_energy_eV": {"r²SCAN": 538.31, "HSE06": 538.57, "PBEsol": 538.21}, "shifts": [{"from": "free O3's O bonded to 2 O", "eV": {"r²SCAN": -8.99, "HSE06": -8.96, "PBEsol": -9.04}, "initial-state_part_in_r²SCAN_eV": -4.48, "final-state_part_in_r²SCAN_eV": -4.51}], "in_r²SCAN": {"bader_charge_without_and_with_the_hole_e": [-0.11, -0.07], "species'_gain_of_bader_electrons_with_the_hole": 0.76, "correction_for_the_hole's_images_already_included_eV": 2.09}}, {"line": "Ga 2p3/2", "atom": "Ga4", "which_is": "surface Ga bonded to 3 As, and to O of the species", "atoms_like_it_with_itself": 2, "bond_lengths_ang": {"As": [2.45, 2.51, 2.55], "species O": [2.08]}, "height_over_the_clean_face's_outermost_heavy_atom_ang": -0.4, "binding_energy_eV": {"r²SCAN": 1122.09, "HSE06": 1122.14, "PBEsol": 1121.91}, "shifts": [{"from": "the substrate's own line", "eV": {"r²SCAN": 0.27, "HSE06": 0.3, "PBEsol": 0.26}, "initial-state_part_in_r²SCAN_eV": -0.11, "final-state_part_in_r²SCAN_eV": 0.38}], "in_r²SCAN": {"bader_charge_without_and_with_the_hole_e": [0.87, 0.82], "range_of_the_like_atoms'_initial-state_shifts_from_this_one_eV": [0.0, 0.12], "correction_for_the_hole's_images_already_included_eV": 2.09}}, {"line": "As 3d5/2", "atom": "As5", "which_is": "surface As bonded to 2 Ga, and to O of the species", "atoms_like_it_with_itself": 1, "bond_lengths_ang": {"Ga": [2.48, 2.55], "species O": [1.9]}, "height_over_the_clean_face's_outermost_heavy_atom_ang": 1.3, "binding_energy_eV": {"r²SCAN": 46.42, "HSE06": 46.51, "PBEsol": 46.43}, "shifts": [{"from": "the substrate's own line", "eV": {"r²SCAN": 0.73, "HSE06": 0.77, "PBEsol": 0.67}, "initial-state_part_in_r²SCAN_eV": 0.4, "final-state_part_in_r²SCAN_eV": 0.33}], "in_r²SCAN": {"bader_charge_without_and_with_the_hole_e": [0.16, 0.11], "correction_for_the_hole's_images_already_included_eV": 2.14}}], "agreement_of_the_functionals": {"shifts_whose_sign_they_agree_on": 5, "shifts_whose_sign_they_disagree_on": 0, "their_mean_span": "0.10 eV, or 3% of the shifts' mean size"}, "clean_face's_top_atoms'_binding_energies_in_r²SCAN_eV": ["As bonded to 3 Ga, 0.0 Å deep: 45.49", "Ga bonded to 3 As, 0.7 Å deep: 1122.11"], "structure": {"about": "In Å, with z along the outward normal. The atoms with lines are numbered, and the rest of the species and the slab's nearest atoms follow.", "cell_ang": [[11.98, 0.0, 0.0], [0.0, 11.295, 0.0], [0.0, 0.0, 20.0]], "atoms": ["O1 0.00 0.00 0.00", "O2 -0.77 0.17 2.23", "O3 0.11 0.76 1.29", "Ga4 1.35 -1.45 0.62", "As5 -0.52 -1.71 2.33", "Ga -0.33 1.29 -1.40", "As 1.53 -3.10 -1.19", "Ga -2.43 -1.73 0.74", "As 3.46 -0.16 1.08", "As -0.40 -0.30 -3.24", "As 1.68 2.60 -1.22"]}, "run_times": ["the ground state of a slab in VASP, in PBEsol and then r²SCAN, with its answer to a field (63 atoms): 1,067 s on 16 vCPUs (AMD EPYC).", "the ground state of a slab in VASP, in PBEsol and then r²SCAN and then HSE06 (63 atoms): 2,069 s on 16 vCPUs (AMD EPYC).", "a core hole of a slab in VASP, in PBEsol and then r²SCAN, 5 runs (63 atoms): 390 to 716 s each on 16 vCPUs (AMD EPYC, Intel Xeon).", "a core hole of a slab in VASP, in PBEsol and then r²SCAN and then HSE06, 5 runs (63 atoms): 615 to 1,620 s each on 16 vCPUs (AMD EPYC, Intel Xeon).", "a core hole of a slab in VASP, in r²SCAN (63 atoms): 626 s on 16 vCPUs (AMD EPYC).", "a core hole of a slab in VASP, in r²SCAN and then HSE06 (63 atoms): 975 s on 16 vCPUs (AMD EPYC)."]}